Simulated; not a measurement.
{"formula": "CsCa(NO2)3", "space_group": "R3", "property": "Seebeck coefficient against doping and temperature", "of": {"carriers": "holes"}, "method": {"name": "Boltzmann equation at a constant relaxation time, on HSE06's bands with spin–orbit coupling, as our own script fitted them to its levels and r²SCAN's", "program": "The DFT code and BoltzTraP2 26.3.1", "known_error": "In our only tests with gaps over 1 eV in r²SCAN, on three oxides and TiCoSb, whose gaps reach 2.2 eV, it fell short of all 14 measured coefficients, typically by a third."}, "notes": ["BoltzTraP2 interpolated the bands from 49 k-points that symmetry leaves distinct, and misses further points near the edges by about 1 meV.", "Each mass is that of one parabolic band with as many holes and the same conductivity or Seebeck coefficient.", "The values without an axis are for grains of all orientations side by side.", "While one sign of carrier conducts, the coefficient depends on how the relaxation time changes with energy, and not on its length. The second set of values has scattering in proportion to the density of states, which in doped crystals missed measurements by more, nearly always falling short, and sometimes had the wrong sign.", "Doping only moves the Fermi level in the static crystal's bands, which is crude at 10²¹ per cm³. Phonon drag and polarons are left out, and whether the crystal can be so doped or so heated isn't calculated.", "The remaining notes are on the crystal's structure and ground state.", "The gap in r²SCAN is typically 20 to 30% too narrow, by our tests."], "caution": "Some of these results are doubtful; see the notes after them.", "structure": {"cell": {"a": 7.803, "c": 9.616}, "sites": [["Cs", "3a", 0, 0, 0], ["Ca", "3a", 0, 0, 0.4661], ["N", "9b", 0.1744, 0.7939, 0.3122], ["O", "9b", 0.0088, 0.7756, 0.2835], ["O", "9b", 0.104, 0.3608, 0.4178]], "relaxed_in": "r²SCAN", "starting_structure": "a calculated one from the Materials Project"}, "values": {"net_doping_per_cm3": [1e+18, 1e+19, 1e+20, 1e+21], "seebeck_coefficient_microvolt_per_K": {"300 K": [784, 586, 388, 194], "600 K": [831, 633, 434, 235], "900 K": [858, 660, 462, 263]}, "seebeck_coefficient_with_scattering_by_density_of_states_microvolt_per_K": {"300 K": [731, 533, 337, 161], "600 K": [830, 632, 435, 242], "900 K": [884, 686, 488, 293]}, "seebeck_coefficient_by_axis_microvolt_per_K": {"a": {"300 K": [767, 569, 371, 176], "600 K": [821, 623, 424, 226], "900 K": [858, 660, 462, 264]}, "c": {"300 K": [796, 598, 400, 205], "600 K": [837, 639, 440, 240], "900 K": [859, 660, 462, 262]}}, "conductivity_over_relaxation_time_1e18_per_ohm_m_s": {"300 K": [0.0039, 0.039, 0.39, 3.6], "600 K": [0.0027, 0.027, 0.27, 2.5], "900 K": [0.0021, 0.021, 0.21, 2.1]}, "conductivity_over_relaxation_time_by_axis_1e18_per_ohm_m_s": {"a": {"300 K": [0.0024, 0.024, 0.24, 2.1], "600 K": [0.0015, 0.015, 0.15, 1.4], "900 K": [0.0011, 0.011, 0.11, 1.1]}, "c": {"300 K": [0.0069, 0.069, 0.69, 6.6], "600 K": [0.0051, 0.051, 0.51, 4.9], "900 K": [0.0042, 0.042, 0.41, 4.0]}}, "fermi_level_below_the_valence_band_top_eV": {"300 K": [-0.18, -0.12, -0.06, 0.01], "600 K": [-0.41, -0.29, -0.17, -0.04], "900 K": [-0.65, -0.47, -0.29, -0.11]}, "conductivity_mass_in_electron_masses": {"300 K": [7.2, 7.2, 7.3, 7.9], "600 K": [10, 10, 11, 11], "900 K": [13, 13, 13, 14]}, "seebeck_mass_in_electron_masses": {"300 K": [9.5, 9.5, 9.5, 9.1], "600 K": [6.8, 6.8, 6.8, 6.4], "900 K": [5.6, 5.6, 5.6, 5.4]}, "highest_power_factor_over_relaxation_time_1e10_W_per_m_K2_s": {"300 K": 13, "600 K": 14, "900 K": 14}, "doping_at_that_power_factor_per_cm3": {"300 K": 1e+21, "600 K": 1e+21, "900 K": 1e+21}, "seebeck_coefficient_at_that_power_factor_microvolt_per_K": {"300 K": 194, "600 K": 235, "900 K": 263}, "gap_of_these_bands_eV": 4.65}, "ground_state": {"method": "r²SCAN", "program": "dft", "energy_above_hull_meV_per_atom": 108, "magnetic_order": "none"}, "notes_on_the_results": {"notes": ["The holes are so heavy that they may hop rather than move in bands, which the calculation assumes.", "The bands are r²SCAN's, corrected by a fit to HSE06's own levels at 54 k-points. Near the edges the fit misses a point that is left out of it by about 1 meV, on average.", "The bands have a gap of 4.65 eV, against a gap of 3.13 eV in r²SCAN with spin–orbit coupling.", "Within 0.3 eV of their top, the valence bands have maxima at a point near k = (0, 0, 0.88) (2 valleys), at the zone-boundary point k = (0, 0, 1.5) (one valley, shared by 3 bands of one spin, 0.16 eV lower) and at Γ (one valley, in one spin–orbit branch, 0.26 eV lower). Here k is in the reciprocal axes of the conventional cell. Valleys with a barrier of under 15 meV between them count as one. Where the coupling parts the spins, a valley that is named for a point may lie beside it.", "The highest power factor is sought among the dopings of 10¹⁷ to 10²¹ per cm³ that give the coefficient the carriers' own sign, and leave the Fermi level within 0.5 eV of the gap. At 300, 600 and 900 K it is still rising at one of those limits."]}, "run_times": {"this_property": ["r²SCAN+SOC single point with band energies, 3 runs (11 atoms, 54 k-points): from 8 s (bands at 43 k-points) to 19 s (bands at 46 k-points) on 16 vCPUs, summing to 35 s.", "Gaussian-process model of a hybrid's correction to the bands, 3 runs: 1 to 3 s each on 4 vCPUs (AMD EPYC), summing to 6 s.", "HSE06+SOC single point with band energies, 2 runs (11 atoms, 32 k-points, light settings): 2.5 min (bands at 20 k-points) and 3.4 min (bands at 26 k-points) on 16 vCPUs (Intel Xeon).", "BoltzTraP2, band interpolation and Boltzmann transport (11 atoms, 16 bands, 49 irreducible k-points): 7 s on 4 vCPUs (AMD EPYC).", "BoltzTraP2, band interpolation and search for valleys (11 atoms, 16 bands, 49 irreducible k-points): 3 s on 4 vCPUs (AMD EPYC).", "Together these used 1.7 vCPU-hours."]}}